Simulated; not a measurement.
{"formula": "NaTlZn2F6", "space_group": "P4/mmm", "property": "refractive index and optical absorption", "method": {"name": "r²SCAN by independent particles, moved to HSE06's gap, without excitons, local fields, phonons or spin–orbit coupling", "program": "dft", "known_error": "In our tests on 54 crystals with direct gaps over 1.2 eV, it missed the refractive index measured below the gap by 3% on average, while Abbe numbers were about a quarter too high, and absorption near the edge was often only half the measured."}, "notes": ["If p, d or f levels of Tl form a band edge, spin–orbit coupling mixes them, which can shrink the spread between polarisations.", "The onsets rest on HSE06's gap, which is too narrow in such halides, and leave out excitons, which lower a real edge and so take back part of that error. In our tests on five, that gap lay from 1.5 eV under the measured edge of absorption to 0.3 above it.", "In our tests on five halides of Tl or Pb, HSE06's gap with the coupling was 0.4 to 1.0 eV narrower than the measured one.", "The remaining notes are on the crystal's structure and ground state.", "Without spin–orbit coupling, the gap in r²SCAN of a halide of Tl or Pb is typically about 10% too narrow."], "caution": "Some of these results are doubtful; see the notes after them.", "structure": {"cell": {"a": 4.047, "c": 8.088}, "sites": [["Na", "1a", 0, 0, 0], ["Tl", "1b", 0, 0, 0.5], ["Zn", "2h", 0.5, 0.5, 0.2445], ["F", "1c", 0.5, 0.5, 0], ["F", "1d", 0.5, 0.5, 0.5], ["F", "4i", 0, 0.5, 0.2341]], "relaxed_in": "r²SCAN", "starting_structure": "a calculated one, made by putting other elements into a structure from the Materials Project or the Crystallography Open Database and relaxing it with the learned potential PET-OMat"}, "values": {"refractive_index_at_long_wavelengths": 1.65, "electronic_permittivity": 2.74, "refractive_index_at_589_nm": 1.68, "refractive_index_at_589_nm_by_polarisation": {"across c": 1.68, "along c": 1.67}, "birefringence_at_long_wavelengths": 0.009, "birefringence_at_589_nm": 0.011, "abbe_number": 40, "onset_of_direct_absorption_at_1_per_μm_eV": 5.56, "onset_above_band_gap_eV": 0.33, "onset_of_direct_absorption_at_10_per_μm_eV": 5.63, "direct_absorption_at_589_nm_per_μm": 0, "efficiency_of_an_ideal_solar_cell_0.5_μm_thick_by_direct_absorption_percent": 0.0}, "ground_state": {"method": "r²SCAN", "program": "dft", "energy_above_hull_meV_per_atom": 36, "magnetic_order": "none"}, "notes_on_the_results": {"notes": ["Every transition is moved up by 0.70 eV, which makes the least direct gap 5.56 eV, as in HSE06. The band gap in HSE06 is 5.23 eV, and without phonons nothing is absorbed between the two.", "The transition across r²SCAN's least direct gap, at X, is allowed: its Kane energy 2|p|²/m is 3.28 eV, as a mean over polarisations (4.9 across c and 0.00 along c).", "Some polarisation reaches 1 per μm at 5.56 eV, and at 6.10 eV all of them do, a spread of 0.55 eV. By axis, it is first reached at 5.56 eV across c and 6.10 eV along c.", "Up to 13 eV, the mean ε₂, smoothed by 0.1 eV, has peaks of 2.1 at 6.9 eV, 2.8 at 7.5 eV, 3.0 at 8.1 eV and 1.9 at 10.0 eV.", "Spin–orbit coupling, which is left out, narrows the least direct gap by 0.23 eV, and may move the onsets by as much."]}, "run_times": {"this_property": ["HSE06 single point with band energies (10 atoms, 75 k-points, bands at 5 k-points): 20 s on 16 vCPUs (Intel Xeon).", "r²SCAN single point with independent-particle optics (10 atoms, 128 k-points, 74 bands, k·p interpolation between the k-points): 56 s on 4 vCPUs (Intel Xeon).", "r²SCAN single point with independent-particle optics (10 atoms, 128 k-points, 1 k-point for the optics, 20 empty bands): 19 s on 4 vCPUs (Intel Xeon).", "Together these used 10 vCPU-minutes."]}}